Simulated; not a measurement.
{"formula": "AgBr", "space_group": "Fm-3m", "property": "relaxed structure and ground state", "method": {"name": "RPBE", "program": "dft", "in_general": "The crystal is relaxed with density functional theory in a plane-wave PAW code, using RPBE, a GGA functional, with spin. DFT starts from a learned potential's guess (PET-MAD or PET-OMat) where that lies near the starting structure, and from the starting structure too where the guess goes far. A few collinear magnetic orders are tried wherever a moment survives, and the relaxation keeps the starting symmetry unless such an order lowers it. All this is at 0 K, for perfectly ordered crystals, without zero-point energy, spin–orbit coupling, a Hubbard U or long-range dispersion forces."}, "structure": {"cell": {"a": 5.995}, "sites": [["Ag", "4a", 0, 0, 0], ["Br", "4b", 0.5, 0.5, 0.5]], "relaxed_in": "RPBE", "starting_structure": "a measured one from the Crystallography Open Database", "before_relaxation": {"space_group": "Fm-3m", "cell": {"a": 5.772}, "sites": [["Ag", "4a", 0, 0, 0], ["Br", "4b", 0.5, 0.5, 0.5]]}}, "values": {"volume_Å3_per_atom": 26.93, "density_g_per_cm3": 5.79, "formation_energy_eV_per_atom": -0.318, "band_gap_eV": 0.92, "least_direct_gap_eV": 2.41, "magnetic_order": "none"}, "measured": ["Measured at an unlisted temperature: a = 5.772 Å (Hull and Keen, Physical Review B, 1999; COD 9011682). The relaxed volume is 12.0% larger."], "notes_on_the_results": {"notes": ["Relaxed AgBr: space group Fm-3m, 2 atoms in the primitive cell, 26.93 Å³ per atom, 5.79 g/cm³", "Neighbours: Ag has 6 Br at 3.00 Å [AgBr₆ octahedron]. Br has 6 Ag at 3.00 Å.", "Formation energy: −0.318 eV per atom, from fcc Ag (space group Fm-3m) and solid Br₂ (space group Cmce).", "Magnetism: no moments. No lower state came from starting with parallel or opposed spins.", "Band gap (RPBE): 0.92 eV, indirect, from L to Γ. The least direct gap is 2.41 eV, at Γ."]}, "run_times": {"this_calculation": ["RPBE single point, 5 runs: from 1 s (2 atoms, 6×6×6 k-mesh, spin-polarised) to 2 s (4 atoms, 108 k-points, spin-polarised, light settings) on 4 vCPUs, summing to 6 s.", "RPBE relaxation (2 atoms, 7×7×7 k-mesh, 6 steps): 7 s on 4 vCPUs (Intel Xeon).", "RPBE single point with band energies, 2 runs (2 atoms, 432 k-points): 1 s (bands at 12 k-points) and 2 s (bands at 97 k-points) on 4 vCPUs (Intel Xeon).", "Together these used 64 vCPU-seconds."]}}